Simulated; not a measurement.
{"formula": "K2NaCdF6", "space_group": "P2_1/c", "property": "magnetic ground state among collinear orders", "method": {"name": "r²SCAN", "program": "dft", "known_error": "On oxides and halides that come out as metals without a U in our tests, it told rightly whether a magnet has a net moment or is an antiferromagnet in 25 of 44, and gave moments to 32 of 38 that have no magnetic order. Its competing phases and elements may have used any of our builds. Put on one zero, their energies agreed within 0.13 meV per atom in nine of ten, but about one magnetic run in fifty ended in another state."}, "notes": ["The moments are spins alone, and a site's is that within a sphere whose radius is about 0.4 of its atom's shortest bond.", "A label such as F1 counts that element's sites, in the structure's order.", "Without a U, r²SCAN can turn an insulating oxide or halide with moments into a metal.", "r²SCAN can give a metal moments that are too large, or that the real one lacks, and can choose the wrong order."], "caution": "Some of these results are doubtful; see the notes after them.", "structure": {"cell": {"a": 6.04, "b": 6.076, "c": 10.461, "beta": 125.2}, "sites": [["K", "4e", 0.2425, 0.036, 0.7496], ["Na", "2a", 0, 0, 0], ["Cd", "2d", 0.5, 0, 0.5], ["F", "4e", 0.1859, 0.2075, 0.4659], ["F", "4e", 0.2601, 0.7191, 0.4649], ["F", "4e", 0.3222, 0.0161, 0.2563]], "relaxed_in": "r²SCAN", "starting_structure": "a calculated one from the Alexandria database"}, "values": {"magnetic_order": "ferromagnetic", "kind_of_order_is_decided_in_this_method": true, "net_moment_μB_per_formula_unit": 1.0, "magnetisation_T": 0.074, "site_moments_μB": {"Cd": 0.21, "F1": 0.13, "F2": 0.14, "F3": 0.14}, "spin_polarisation_at_fermi_level_percent": -100, "whole_band_gap_of_the_insulating_spin_eV": 6.58, "list_of_orders": [{"order": "parallel spins", "energy_meV_per_magnetic_atom": 0}, {"order": "spins opposed in 1/5 of the Cd–Cd pairs at 6.05 Å and half at 6.08 Å", "energy_meV_per_magnetic_atom": 9.6}, {"order": "spins opposed in 2/5 of the Cd–Cd pairs at 6.05 Å and none at 6.08 Å", "energy_meV_per_magnetic_atom": 10.9}, {"order": "spins opposed in 3/5 of the Cd–Cd pairs at 6.05 Å and none at 6.08 Å", "energy_meV_per_magnetic_atom": 11.2}]}, "ground_state": {"method": "r²SCAN", "program": "dft", "energy_above_hull_meV_per_atom": 11}, "notes_on_the_results": {"notes": ["By their coarse meshes of k-points, the list's energies can be several meV off.", "The polarisation is averaged over about 0.1 eV, and is negative since it favours the minority spin.", "This is the lowest state found from ten collinear starts. The list's distances and energies, per Cd, are from rougher runs with fewer k-points, on the structure relaxed from parallel spins. With the full k-points, and relaxed only where that promised a gain, the best other state of short period (spins opposed in 3/5 of the pairs at 6.05 Å and none at 6.08 Å) lies 11.2 meV per Cd higher. An order that turns over less often, as with two layers up and two down, or unevenly, as with one spin in four, lies closer to parallel spins, at +9.6 meV per Cd with the full k-points, but isn't counted as the best other state. The list leaves out further states, from +18.9 up.", "It is a half-metal, with its gap in the majority spin."]}}